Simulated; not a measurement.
{"material": "amorphous SiO₂/largely crystalline HfO₂ with an oxide layer of B", "family": "dipole layers between amorphous silica and largely crystalline hafnia", "design": {"dopant": "B", "codopant": null, "share": 50}, "added_cations_1e14_per_cm2": {"B": 7.26}, "method": "Learned potentials made this structure. NEP89 quenched the two films, and PET-MAD relaxed them, and then, with every mass set to 25 u, melted the middle of the stack at 5000 K, held it at 3200 K for 4.5 ps, cooled it to 1400 K in 9 ps and then to 100 K, and relaxed it. r²SCAN at 500 eV (PAW, Γ point, dipole correction) then relaxed it for up to 12 steps, towards 0.12 eV/Å. Atoms tagged 0 stayed where the potentials put them, and those tagged 2 moved as one body. A threshold shift is the vacuum step of a blank, which is the same stack with a layer of HfO₂, less this stack's.", "check_against_measurements": "This method missed its check: for six elements, differences between mean shifts were 0.32 V off, where 0.25 was allowed and predicting no change gives 0.44. That supports a large change's direction, and not its size. The other quantities are unchecked. No measured shift was compared for B.", "limits": "There is no silicon channel, gate metal or fixed charge, and the layer was put at the interface by hand. The potentials have no explicit long-range electrostatics. PET-MAD's energies favour large dipoles more than r²SCAN's do, so it probably exaggerates differences between layers. The slab's free faces can set its gap.", "note": "This is one small glass. Its step scatters by about 0.8 V from glass to glass, so only the mean of many is a prediction. A state's shares are as the DFT code divides it among the atoms, and another division would give other shares.", "caution": "Some of these results are doubtful; see the notes after them.", "zero_of_the_shifts": "The blank only adds HfO₂ to HfO₂, which should shift nothing, yet its vacuum step lies 0.26 ± 0.05 V from that of the stack with no layer, for an unknown cause. So the zero of these shifts is unsure by about that much, and those from the blank were mostly more negative than the measured ones. This layer's mean shift is negative from the blank and positive from the stack with no layer, so the calculation doesn't show which way it moves a threshold.", "threshold_shift_of_all_cells_V": {"mean": -0.07, "standard_error": 0.08, "cells": 127, "mean_from_the_stack_with_no_layer": 0.189}, "r2SCAN": {"vacuum_step_hafnia_less_silica_eV": -2.243, "slab_gap_eV": 3.929, "highest_filled_state_shares": {"O": 0.95, "Si": 0.0, "Hf": 0.03, "B": 0.02}, "lowest_empty_state_shares": {"O": 0.39, "Si": 0.0, "Hf": 0.6, "B": 0.01}, "threshold_shift_V": 0.299, "largest_force_left_eV_per_angstrom": 0.075, "dopants": {"B": {"effective_coordination_number": 3.04, "oxygen_bond_angstrom": 1.385, "share_of_its_oxygens_on_Si": 0.21, "share_of_its_oxygens_on_Hf": 0.75}}, "Si_O_Si_bridges": 45, "oxygens_on_one_Si": 6, "O_O_bonds": 0}, "structure_from_the_learned_potentials": {"cell_angstrom": [10.5, 10.5, 29.0], "elements": "O O O O O Si Si O Si Si Si Si O O O O O O Si O O O Si O Si Si O Si Si O O O O O O Si O O O O Si O O O O Si Si Si O O O Si Si Si O O O O O O O Si O O O Si O O Si Si O O Hf Hf O Hf Hf O Hf O O O O O Hf O O O O Hf O O Hf Hf Hf Hf Hf O Hf O O Hf Hf O O O O O O O O Hf O O Hf O Hf O O O O O Hf O O Hf O O O O O Hf O O O O Hf O Hf O O O Hf O O O O O B B O O O B O O O B B B O O B B", "tags": "11100010101011010011110001001100010111001110101101010011110111000111000021212112221112111112212111112221211122222222222121111112212221112112122211111111111111111111", "positions_angstrom": [[7.554, 0.273, 10.351], [1.305, 7.849, 9.91], [10.209, 8.489, 12.628], [3.056, 2.138, 5.451], [9.836, 2.84, 7.744], [6.588, 8.017, 8.701], [9.381, 7.107, 12.39], [6.633, 6.939, 7.496], [2.826, 8.238, 9.519], [5.746, 5.693, 7.009], [6.337, 3.276, 11.44], [9.728, 3.36, 6.19], [9.796, 9.527, 10.357], [4.538, 0.559, 14.653], [7.892, 8.933, 8.546], [2.872, 2.126, 11.369], [4.562, 0.267, 6.618], [6.863, 2.815, 7.684], [6.581, 6.436, 11.461], [0.515, 2.892, 12.163], [7.626, 2.381, 11.797], [6.437, 7.176, 10.041], [1.737, 2.535, 6.285], [1.404, 1.349, 7.361], [3.181, 6.99, 6.864], [0.762, 6.328, 10.112], [0.522, 5.616, 8.693], [4.098, 9.515, 7.485], [10.212, 9.903, 11.872], [4.588, 8.893, 13.331], [2.936, 9.624, 8.637], [5.341, 8.984, 8.374], [10.031, 4.957, 6.315], [1.09, 0.252, 11.912], [1.696, 6.51, 6.463], [1.286, 1.767, 11.307], [3.69, 8.333, 10.881], [2.738, 6.941, 12.935], [3.284, 7.019, 8.499], [5.412, 4.876, 8.37], [5.556, 9.989, 14.028], [0.632, 1.747, 9.825], [6.796, 4.83, 11.403], [1.871, 3.975, 7.053], [5.266, 2.724, 12.52], [6.883, 3.196, 6.089], [2.284, 5.446, 12.473], [3.67, 2.84, 12.612], [3.531, 8.483, 6.362], [3.51, 4.436, 12.607], [0.426, 2.668, 5.329], [4.04, 7.747, 12.36], [5.512, 3.273, 8.484], [0.095, 1.511, 8.316], [9.944, 6.358, 11.057], [7.786, 7.242, 12.179], [1.886, 5.481, 10.904], [3.156, 8.051, 15.811], [6.562, 4.777, 5.96], [6.495, 0.12, 12.86], [9.07, 0.341, 12.532], [8.65, 10.067, 9.369], [9.449, 0.382, 8.219], [4.343, 6.039, 6.284], [8.344, 2.953, 5.482], [7.641, 0.768, 11.919], [5.653, 2.874, 10.02], [5.214, 6.652, 12.256], [0.892, 5.282, 7.155], [4.426, 1.811, 6.242], [4.299, 2.592, 7.665], [5.72, 2.302, 5.394], [7.367, 1.8, 23.241], [0.336, 2.63, 19.597], [2.114, 0.656, 23.66], [0.456, 8.478, 19.481], [3.866, 1.806, 23.241], [5.829, 9.683, 19.96], [9.03, 3.132, 15.897], [2.111, 5.91, 23.668], [0.364, 3.059, 21.662], [9.114, 8.349, 23.61], [7.415, 6.386, 18.635], [0.457, 4.033, 18.071], [3.912, 2.86, 19.599], [5.619, 0.656, 23.664], [1.1, 1.044, 18.314], [9.276, 5.296, 16.374], [3.497, 0.999, 18.634], [7.544, 2.657, 19.635], [0.276, 9.032, 17.663], [0.362, 5.585, 21.854], [3.862, 7.06, 23.238], [0.722, 0.108, 16.537], [9.115, 9.717, 22.132], [5.481, 5.438, 18.206], [7.156, 8.28, 19.496], [5.642, 4.262, 19.958], [9.895, 7.054, 15.572], [0.104, 6.527, 18.999], [9.112, 5.908, 23.671], [0.363, 1.802, 23.241], [5.616, 9.721, 22.135], [5.728, 1.78, 19.538], [5.614, 5.912, 23.668], [2.117, 1.779, 20.226], [8.37, 8.199, 16.01], [2.03, 4.281, 20.093], [7.367, 0.334, 21.843], [5.614, 3.098, 23.615], [9.115, 3.094, 23.624], [2.113, 9.723, 22.132], [2.111, 8.351, 23.604], [0.363, 8.311, 21.651], [7.365, 7.057, 23.24], [0.363, 0.338, 21.846], [9.114, 4.467, 22.149], [7.374, 3.057, 21.662], [5.61, 8.352, 23.61], [5.115, 7.12, 19.831], [3.865, 8.312, 21.652], [5.838, 1.634, 16.898], [9.106, 5.257, 18.376], [1.98, 9.864, 19.903], [6.971, 9.278, 17.608], [5.314, 0.187, 18.165], [8.212, 3.437, 17.89], [7.369, 8.306, 21.654], [3.863, 5.584, 21.855], [2.332, 0.662, 15.564], [3.868, 0.338, 21.848], [5.614, 4.472, 22.146], [2.116, 3.097, 23.616], [0.891, 8.459, 15.274], [9.113, 4.188, 20.099], [7.201, 2.818, 15.36], [0.362, 7.059, 23.238], [9.535, 6.384, 13.809], [1.885, 5.481, 18.461], [9.113, 0.651, 23.662], [9.031, 8.997, 19.918], [7.366, 5.584, 21.854], [2.111, 4.47, 22.144], [3.866, 3.06, 21.659], [3.628, 4.443, 18.22], [4.771, 6.878, 17.076], [1.096, 4.859, 13.389], [1.403, 6.545, 16.545], [2.194, 0.686, 19.26], [7.274, 8.957, 16.271], [4.248, 9.167, 17.515], [9.972, 3.392, 14.218], [3.041, 2.234, 13.972], [6.266, 2.824, 16.376], [2.682, 7.159, 19.685], [9.751, 1.317, 16.234], [5.877, 4.044, 16.893], [3.293, 1.115, 14.74], [1.872, 7.687, 15.873], [4.096, 8.03, 16.825], [9.141, 1.559, 19.761], [6.447, 9.384, 15.252], [3.889, 7.472, 20.264], [0.355, 3.697, 13.266]]}, "structure_after_r2SCAN": {"cell_angstrom": [10.5, 10.5, 29.0], "elements": "O O O O O Si Si O Si Si Si Si O O O O O O Si O O O Si O Si Si O Si Si O O O O O O Si O O O O Si O O O O Si Si Si O O O Si Si Si O O O O O O O Si O O O Si O O Si Si O O Hf Hf O Hf Hf O Hf O O O O O Hf O O O O Hf O O Hf Hf Hf Hf Hf O Hf O O Hf Hf O O O O O O O O Hf O O Hf O Hf O O O O O Hf O O Hf O O O O O Hf O O O O Hf O Hf O O O Hf O O O O O B B O O O B O O O B B B O O B B", "tags": "11100010101011010011110001001100010111001110101101010011110111000111000021212112221112111112212111112221211122222222222121111112212221112112122211111111111111111111", "positions_angstrom": [[7.545, 0.272, 10.352], [1.29, 7.856, 9.896], [10.192, 8.48, 12.631], [3.056, 2.138, 5.451], [9.836, 2.84, 7.744], [6.588, 8.017, 8.701], [9.362, 7.104, 12.366], [6.633, 6.939, 7.496], [2.814, 8.238, 9.509], [5.746, 5.693, 7.009], [6.312, 3.276, 11.449], [9.728, 3.36, 6.19], [9.783, 9.532, 10.363], [4.535, 0.583, 14.683], [7.892, 8.933, 8.546], [2.86, 2.104, 11.376], [4.562, 0.267, 6.618], [6.863, 2.815, 7.684], [6.555, 6.447, 11.464], [0.502, 2.908, 12.135], [7.6, 2.375, 11.812], [6.421, 7.173, 10.038], [1.737, 2.535, 6.285], [1.404, 1.349, 7.361], [3.181, 6.99, 6.864], [0.756, 6.336, 10.104], [0.522, 5.616, 8.693], [4.098, 9.515, 7.485], [10.184, 9.901, 11.88], [4.491, 8.938, 13.328], [2.936, 9.624, 8.637], [5.341, 8.984, 8.374], [10.031, 4.957, 6.315], [1.056, 0.259, 11.943], [1.696, 6.51, 6.463], [1.27, 1.761, 11.308], [3.67, 8.328, 10.876], [2.718, 6.936, 12.936], [3.284, 7.019, 8.499], [5.412, 4.876, 8.37], [5.507, 9.99, 14.019], [0.624, 1.734, 9.828], [6.759, 4.836, 11.435], [1.871, 3.975, 7.053], [5.242, 2.716, 12.527], [6.883, 3.196, 6.089], [2.274, 5.445, 12.465], [3.647, 2.828, 12.616], [3.531, 8.483, 6.362], [3.487, 4.424, 12.603], [0.426, 2.668, 5.329], [4.005, 7.762, 12.36], [5.512, 3.273, 8.484], [0.095, 1.511, 8.316], [9.93, 6.364, 11.038], [7.771, 7.258, 12.159], [1.878, 5.491, 10.9], [3.102, 7.95, 15.767], [6.562, 4.777, 5.96], [6.456, 0.103, 12.851], [9.029, 0.318, 12.546], [8.644, 10.072, 9.366], [9.449, 0.382, 8.219], [4.343, 6.039, 6.284], [8.344, 2.953, 5.482], [7.608, 0.76, 11.92], [5.644, 2.877, 10.024], [5.206, 6.695, 12.282], [0.892, 5.282, 7.155], [4.426, 1.811, 6.242], [4.299, 2.592, 7.665], [5.72, 2.302, 5.394], [7.255, 1.632, 23.188], [0.24, 2.478, 19.535], [2.002, 0.488, 23.607], [0.358, 8.322, 19.415], [3.754, 1.638, 23.187], [5.733, 9.52, 19.917], [9.01, 3.03, 15.847], [1.999, 5.742, 23.615], [0.252, 2.892, 21.609], [9.002, 8.182, 23.556], [7.313, 6.231, 18.603], [0.368, 3.884, 17.996], [3.806, 2.705, 19.552], [5.507, 0.488, 23.61], [1.017, 0.908, 18.247], [9.198, 5.212, 16.339], [3.407, 0.856, 18.583], [7.447, 2.505, 19.567], [0.164, 8.916, 17.619], [0.25, 5.417, 21.8], [3.75, 6.892, 23.185], [0.676, -0.024, 16.457], [9.003, 9.549, 22.078], [5.374, 5.294, 18.17], [7.059, 8.118, 19.446], [5.531, 4.11, 19.917], [9.822, 6.966, 15.546], [0.007, 6.372, 18.939], [9.0, 5.74, 23.618], [0.251, 1.635, 23.188], [5.504, 9.553, 22.082], [5.616, 1.618, 19.553], [5.502, 5.744, 23.614], [2.016, 1.626, 20.183], [8.287, 8.103, 15.952], [1.901, 4.129, 20.031], [7.255, 0.167, 21.79], [5.502, 2.93, 23.562], [9.003, 2.926, 23.57], [2.001, 9.556, 22.079], [1.999, 8.183, 23.551], [0.251, 8.143, 21.598], [7.253, 6.889, 23.187], [0.251, 0.17, 21.792], [9.002, 4.299, 22.095], [7.262, 2.89, 21.609], [5.498, 8.184, 23.557], [5.004, 6.968, 19.796], [3.753, 8.144, 21.599], [5.928, 1.478, 16.95], [9.006, 5.121, 18.33], [1.871, 9.724, 19.842], [6.892, 9.132, 17.577], [5.235, 0.039, 18.153], [8.2, 3.272, 17.831], [7.257, 8.139, 21.6], [3.751, 5.416, 21.802], [2.296, 0.596, 15.53], [3.756, 0.17, 21.794], [5.502, 4.304, 22.092], [2.004, 2.929, 23.562], [0.835, 8.378, 15.251], [9.0, 4.036, 20.044], [7.176, 2.716, 15.339], [0.25, 6.891, 23.184], [9.503, 6.343, 13.77], [1.784, 5.322, 18.381], [9.001, 0.483, 23.608], [8.929, 8.82, 19.871], [7.254, 5.416, 21.801], [1.999, 4.302, 22.091], [3.754, 2.892, 21.605], [3.532, 4.3, 18.182], [4.697, 6.731, 17.02], [1.08, 4.865, 13.384], [1.348, 6.449, 16.506], [2.094, 0.544, 19.211], [7.195, 8.861, 16.23], [4.167, 9.005, 17.524], [9.962, 3.379, 14.196], [3.005, 2.218, 13.973], [6.281, 2.678, 16.388], [2.57, 7.018, 19.637], [9.745, 1.201, 16.112], [5.833, 3.875, 16.916], [3.265, 1.098, 14.735], [1.818, 7.589, 15.83], [4.027, 7.891, 16.793], [9.033, 1.408, 19.732], [6.38, 9.332, 15.229], [3.775, 7.326, 20.221], [0.343, 3.702, 13.244]]}, "notes_on_the_results": {"known_limit": "The melt's height was fixed by an assumed volume for each oxide, mostly near its crystal's, so the added thickness largely repeats that input, and says little about which volumes suit a glass. Also, the blank's own HfO₂ opens about two Si–O–Si bridges a cell, and leaves about four more oxygens on one Si, so a gain in bridges against the blank needn't mean that a layer makes any. "}, "run_times": ["melt and quench of 2 cells with the learned potential PET-MAD, 64 runs (164 atoms): 2,351 to 4,803 s each on 4 vCPUs (AMD EPYC, Intel Xeon).", "r²SCAN relaxation, 128 runs (164 atoms): 96 to 655 s each on 16 vCPUs (AMD EPYC, Intel Xeon).", "HSE06 single point, 4 runs (164 atoms): 414 to 902 s each on 16 vCPUs (AMD EPYC, Intel Xeon)."]}